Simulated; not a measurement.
{"material": "amorphous Si₂₅Te₅₀Se₂₅", "nominal_atomic_percent": {"Se": 25.0, "Si": 25.0, "Te": 50.0}, "how_its_cells_were_made": "A learned potential (a NEP) cooled 6 melts of about 100 atoms (starting temperature 1200 K) at 0.7 K/ps, under 0.3 GPa, and another, PET-MAD, annealed them. VASP, in r²SCAN+rVV10 without spin, then relaxed each glass's atoms and volume at 0 K. The melts were cooled under a load, which was chosen to bring six trial glasses near their measured densities. So fast a quench leaves more disorder than a real glass has, and the composition may really crystallise or unmix.", "cell": "Number 6 of 6. One cell's values scatter about the glass's.", "atoms_in_the_cell": {"Se": 25, "Si": 25, "Te": 50}, "structure": {"method": "A learned potential's quench, last relaxed in r²SCAN+rVV10 by our DFT code.", "cubic_cell_side_angstrom": 15.076, "positions_angstrom": {"Se": [[12.04, 11.83, 7.57], [11.04, 4.57, 4.95], [0.82, 12.03, 13.57], [13.93, 9.72, 5.59], [9.42, 13.88, 10.0], [7.75, 6.67, 8.65], [13.96, 5.85, 6.16], [14.38, 10.31, 1.66], [9.29, 10.07, 9.34], [9.43, 7.46, 12.12], [10.35, 8.5, 6.29], [12.45, 7.53, 3.34], [11.86, 4.48, 13.94], [8.16, 3.27, 6.79], [10.79, 4.59, 8.75], [10.21, 2.77, 1.83], [12.35, 12.27, 14.77], [14.0, 15.07, 1.46], [12.21, 11.91, 11.28], [0.26, 6.79, 0.49], [13.8, 3.52, 2.88], [0.31, 3.12, 14.72], [7.41, 3.2, 10.22], [13.54, 9.16, 13.15], [6.42, 0.05, 8.57]], "Si": [[2.71, 11.93, 14.91], [10.46, 3.39, 6.83], [7.55, 6.91, 10.93], [0.17, 7.62, 13.45], [13.24, 11.11, 9.41], [10.0, 11.79, 10.7], [6.71, 4.82, 11.7], [14.26, 7.61, 4.74], [0.9, 8.67, 1.62], [8.48, 11.58, 4.41], [13.77, 2.22, 1.0], [11.71, 2.88, 3.57], [4.7, 4.24, 3.8], [14.16, 10.89, 14.55], [8.49, 4.48, 8.69], [13.9, 3.83, 13.12], [6.5, 13.29, 7.17], [5.87, 13.53, 10.21], [2.07, 4.17, 7.4], [13.1, 14.44, 14.5], [8.4, 6.72, 14.06], [11.85, 9.27, 4.73], [7.76, 13.71, 11.62], [11.13, 9.77, 8.04], [11.65, 2.54, 0.08]], "Te": [[10.12, 6.92, 0.79], [3.11, 4.85, 1.94], [1.76, 12.24, 3.54], [4.64, 6.17, 5.47], [2.45, 8.58, 12.93], [4.18, 4.94, 11.76], [4.13, 1.96, 4.73], [4.62, 12.16, 13.31], [10.85, 11.21, 3.47], [11.49, 0.58, 4.56], [4.37, 7.53, 9.45], [3.16, 9.7, 1.05], [0.11, 14.58, 8.97], [5.72, 11.5, 8.71], [8.82, 13.35, 6.18], [0.61, 13.97, 5.24], [4.56, 4.55, 7.69], [0.86, 6.37, 7.72], [7.11, 1.32, 3.72], [7.07, 4.03, 2.94], [14.73, 14.92, 12.57], [10.87, 0.45, 13.95], [6.17, 7.9, 14.48], [8.62, 8.3, 2.67], [2.44, 14.09, 7.4], [6.06, 8.91, 11.26], [7.08, 12.1, 2.39], [3.04, 13.74, 1.54], [1.53, 3.09, 5.23], [13.37, 1.97, 11.47], [0.55, 11.85, 9.48], [14.86, 5.74, 11.78], [6.19, 7.12, 2.13], [12.99, 8.6, 9.27], [1.31, 2.73, 9.37], [11.89, 1.38, 7.15], [1.54, 7.68, 3.84], [7.34, 0.67, 12.88], [8.96, 13.76, 1.19], [2.02, 8.8, 10.22], [7.99, 4.25, 13.8], [4.86, 13.51, 5.22], [3.69, 2.58, 13.13], [3.64, 1.28, 9.09], [8.54, 11.56, 12.75], [7.21, 9.71, 5.6], [6.94, 0.57, 0.88], [4.91, 3.31, 0.38], [3.65, 14.14, 11.3], [4.71, 10.73, 4.84]]}}, "density": {"method": "The volume that VASP's r²SCAN+rVV10 gave after the learned potential's quench.", "known_error": "It was about 4% under the measured density in 32 chalcogenide glasses and films.", "g_per_cm3": 4.39}, "thermal_conductivity": {"method": "Calculated by the harmonic theory of Allen and Feldman, in r²SCAN+rVV10 without spin, by our plane-wave PAW DFT code. That relaxed the cell's atoms again at its volume, to 0.003 eV/Å, and found its force constants by perturbation theory, at 300 eV and Γ. They were interpolated to 4×4×4 wavevectors. The long-ranged forces of the Born charges are left out in this cell, where the filled and empty levels at that k-point, which may be a defect's, lie within 0.5 eV, and the levels there are smeared by 0.05 eV. A mode's diffusivity sums its couplings to the others by the heat flux, and we gave that sum's delta function a Gaussian's standard deviation of 0.36 meV, which is four spacings of the lower half of the modes. The modes have Bose–Einstein statistics, and the structure is frozen at every temperature. Anharmonicity, the long free paths of sound waves, any electrons' heat and a film's interfaces are left out.", "known_error": "It usually reads low, and it failed its check on changes. For about 35 chalcogenide glasses and films at room temperature, it gave a median of about 0.75 of the measured value, and 0.6 to 1.15 for eight in ten. Most bulk selenides read about 0.7, as did Ge₂Sb₂Te₅, the best-measured film, while one laboratory's films and two Te-rich glasses mostly read high. It followed the changes among bulk Ge–Ga–Se glasses, but among like tellurides it did worse than assuming none. Other temperatures are unchecked, and many such glasses soften or crystallise below 600 K.", "at_300_k_w_per_m_k": 0.112, "along_x_y_and_z_at_300_k_w_per_m_k": [0.101, 0.103, 0.131], "by_temperature_w_per_m_k": {"100 K": 0.102, "150 K": 0.107, "200 K": 0.109, "250 K": 0.111, "300 K": 0.112, "400 K": 0.113, "500 K": 0.113, "600 K": 0.113}}, "run_times": ["r²SCAN+rVV10 relaxation, perturbation theory and Allen–Feldman sums in our DFT code (100 atoms): 959 s on 16 vCPUs (AMD EPYC)."]}